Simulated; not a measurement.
{"formula": "K2PdF4", "space_group": "C2/m", "property": "elastic stiffness", "method": {"name": "r²SCAN, from the stresses under strains of about 1% with the atoms relaxed, at 0 K", "program": "dft", "known_error": "In our tests of r²SCAN on semiconductors and insulators without moments, the bulk modulus was typically 6% from the measured one (167 crystals), and the shear modulus 4%, mostly too high (57)."}, "notes": ["The constants are the independent ones, in Voigt's notation, with x along a and y in the plane of a and b.", "The first three moduli are a polycrystal's, as Hill's means of Reuss's and Voigt's bounds, and they give the sound speeds and the Debye temperature. The hydrostatic bulk modulus is a single crystal's, in the limit of zero pressure. The minimum conductivity is Cahill's estimate of what vibrations alone would carry in the same solid fully disordered, at high temperature, and isn't the crystal's.", "An elastically stable crystal can still have unstable vibrations.", "The remaining notes are on the crystal's structure and ground state.", "In our tests on compounds of Rh, Ir, Pd, Pt or Au with oxygen or a halogen, the gap in r²SCAN was typically 30 to 50% narrower than HSE06's, which may itself be too wide."], "values": {"bulk_modulus_GPa": 31.4, "shear_modulus_GPa": 12.8, "young_modulus_GPa": 33.8, "poisson_ratio": 0.32, "elastically_stable": true, "elastic_constants_GPa": {"C11": 43.8, "C12": 15.8, "C13": 24.3, "C22": 74.1, "C23": 30.5, "C33": 44.9, "C44": 14.6, "C55": 12.6, "C66": 11.4, "C15": 9.1, "C25": 1.2, "C35": 4.5, "C46": 2.5}, "density_g_per_cm3": 3.61, "hydrostatic_bulk_modulus_GPa": 28.9, "bulk_modulus_bounds_GPa": [28.9, 33.8], "shear_modulus_bounds_GPa": [11.7, 13.9], "universal_anisotropy_index": 1.1, "bulk_over_shear_modulus": 2.45, "young_moduli_along_x_y_z_GPa": [27.0, 53.1, 24.5], "linear_compressibilities_along_x_y_z_per_TPa": [19.0, 5.64, 9.96], "longitudinal_sound_speed_km_per_s": 3.66, "transverse_sound_speed_km_per_s": 1.88, "mean_sound_speed_km_per_s": 2.11, "debye_temperature_K": 243, "minimum_lattice_thermal_conductivity_W_per_m_K": 0.62}, "structure": {"cell": {"a": 9.47, "b": 5.909, "c": 4.292, "beta": 91.38}, "sites": [["K", "4i", 0.3484, 0, 0.2787], ["Pd", "2a", 0, 0, 0], ["F", "8j", 0.1078, 0.2394, 0.2209]], "relaxed_in": "r²SCAN", "starting_structure": "a calculated one from the Materials Project"}, "ground_state": {"method": "r²SCAN", "program": "dft", "energy_above_hull_meV_per_atom": 0, "magnetic_order": "none"}, "run_times": {"this_property": ["r²SCAN relaxation in a fixed cell for the elastic constants, 5 runs (7 atoms, 160 k-points): from 10 s (1 step) to 18 s (4 steps) on 4 vCPUs (AMD EPYC), summing to 75 s.", "r²SCAN relaxation in a fixed cell for the elastic constants, 4 runs (7 atoms, 160 k-points): from 7 s (3 steps) to 10 s (4 steps) on 16 vCPUs (AMD EPYC), summing to 34 s.", "Together these used 14 vCPU-minutes."]}}